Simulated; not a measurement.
{"formula": "AgF", "space_group": "P6_3/mmc", "property": "surface energy and band edges", "of": {"face": "(0 0 0 1)", "termination": "half a plane of F, with Ag at 1.64 Å beneath it as cut"}, "method": {"name": "r²SCAN on a slab, with HSE06 for the band edges that are marked so", "program": "dft", "known_error": "In our tests on ten faces, ionisation energies were on average 0.4 eV off in HSE06 and 0.8 in r²SCAN, and up to 1.1 and 1.7 too low (MgO), and seven faces' affinities 0.3 and 0.4 eV off on average, and up to 0.9 and 1.2; the surface energy is untested."}, "notes": ["The band edges are the crystal's own, and leave out the face's states in the gap.", "The cut leaves half of one plane on each side, and a face that ends in a whole plane can have very different values.", "The cut breaks 34.8 Ag–F (2.45 Å) bonds per nm², for the two new faces together.", "The slab is bare and stoichiometric. A learned potential (PET-OMat) chose its cut and starting positions, from which r²SCAN relaxed it, with its middle held. A reconstruction may have been missed.", "The remaining notes are on the crystal's structure and ground state.", "r²SCAN puts Cu's and Ag's filled d levels too high, so such a compound's gap is typically 1 to 2 eV too narrow, and can close."], "caution": "Some of these results are doubtful; see the notes after them.", "structure": {"cell": {"a": 3.155, "c": 6.577}, "sites": [["Ag", "2c", "1/3", "2/3", 0.25], ["F", "2a", 0, 0, 0]], "relaxed_in": "r²SCAN", "starting_structure": "a calculated one from the Materials Cloud three-dimensional crystals database, as copied in the data set Massive Atomic Diversity", "slab": {"atoms": 24, "thickness_A": 19.7, "surface_cell": {"a": 3.15, "b": 5.46, "gamma": 90.0}}}, "values": {"surface_energy_J_per_m2": 0.58, "ionisation_energy_eV": 7.29, "electron_affinity_eV": 7.05, "ionisation_energy_hse06_eV": 8.19, "electron_affinity_hse06_eV": 6.68, "gap_at_face_eV": 0.07, "filled_surface_states_above_valence_top_eV": 0.17, "tensile_surface_stress_averaged_over_directions_N_per_m": 0.0, "outer_atoms_move_out_from_slab_middle_A": {"F": -0.49}}, "ground_state": {"method": "r²SCAN", "program": "dft", "energy_above_hull_meV_per_atom": 0, "magnetic_order": "none"}, "notes_on_the_results": {"notes": ["Relaxing forms new Ag–F bonds of 2.30 Å in place of severed ones.", "It moves F atoms by up to 1.7 Å, so the values are of a face that has rearranged, and may no longer end as it was cut."]}, "run_times": {"this_property": ["The learned potential PET-OMat, first guess at the structure, which DFT may not use (4 atoms): 7 s on 4 vCPUs (Intel Xeon).", "The learned potential PET-OMat, screening and relaxations of candidate slabs, 4 runs (at most 128 atoms): from 60 s (1 face) to 6.6 min (13 faces) on 16 vCPUs (AMD EPYC), summing to 11 min.", "r²SCAN relaxation in a fixed cell, 9 runs (cell with vacuum): from 27 s (24 atoms, 28 k-points, 5 steps) to 2.3 min (64 atoms, 16 k-points, 4 steps) on 16 vCPUs (Intel Xeon), summing to 8.7 min.", "r²SCAN single point, 9 runs (cell with vacuum): from 9 s (48 atoms, 9 k-points) to 1.8 min (64 atoms, 20 k-points) on 16 vCPUs, summing to 6.2 min.", "r²SCAN single point, 7 runs: from 15 s (8 atoms, 324 k-points) to 47 s (4 atoms, 3,888 k-points) on 4 vCPUs (Intel Xeon), summing to 3.2 min.", "HSE06 single point with band energies (4 atoms, 324 k-points, bands at 3 k-points): 7 s on 16 vCPUs (AMD EPYC).", "r²SCAN single point with band energies, 2 runs (4 atoms, bands at 1 k-point): 5 s (324 k-points) and 5 s (405 k-points) on 4 vCPUs (Intel Xeon).", "r²SCAN single point with band energies, 3 runs (cell with vacuum): from 46 s (64 atoms, 20 k-points, bands at 20 k-points) to 1.7 min (24 atoms, 54 k-points, bands at 53 k-points) on 16 vCPUs, summing to 3.7 min.", "HSE06 single point, 4 runs (cell with vacuum): from 39 s (24 atoms, 28 k-points) to 3.4 min (48 atoms, 9 k-points) on 16 vCPUs, summing to 6.9 min.", "Together these used 10 vCPU-hours.", "These runs were for 4 cuts of its faces together."]}}